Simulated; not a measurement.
{"fragment": "Si", "formula": "Si", "face": "Cu(111)", "about": "Part of a network of reactions for the thermal atomic layer deposition of Cu on itself. The slab was cut from the crystal at rev-vdW-DF2's lattice (a = 3.608 Å), and is 6.2 Å thick, with its lowest 50% of atoms held. In rev-vdW-DF2's tests of this slab with Cl, CO and an adatom, a finer k-mesh than the energies' moved an energy of adsorption by up to 0.02 eV (1.4%), a wider cell (where the site was the same) by 0.03 eV (2.2%), and more held layers by 0.04 eV (3.0%), where the percentages are of those energies' mean size.", "method": "Plane-wave PAW DFT. rev-vdW-DF2 made the structures and vibrations, from starts that learned potentials proposed, and r²SCAN+rVV10, optB88-vdW and RPBE are single points on those structures. optB88-vdW is close kin to rev-vdW-DF2, so their agreement shows little, and RPBE has no dispersion, so it binds large fragments too weakly. A star marks what is adsorbed. Each fragment is alone in its cell on a clean face, where a film that grows is crowded and rough. Energies are electronic, with no zero-point energy unless they say so. The slab is Cu64, with its lowest 32 atoms held, in a cell of 0.90 nm² by 20 Å, with a dipole correction. Its k-mesh is 2×2 shifted for structures and 4×4 shifted for energies, which are extrapolated from a Gaussian smearing of 0.2 eV. Each energy had a search for lower electronic states. rev-vdW-DF2's also tested for a magnet, and the other methods have spin only where it found one. Free molecules and solids were relaxed in rev-vdW-DF2 too, in cells and meshes of their own, and each method has one cutoff for them and the slab. Atoms count as bonded within 1.22 times the sum of their covalent radii plus 0.1 Å, and hollows of different stacking aren't told apart. Wavenumbers are with the slab held still, so by the reduced mass the stretch of a bond to one of its atoms is too low, by up to about half where that atom is much the lighter.", "search": "The learned potential PET-MAD relaxed 32 starts, which were made by docking it at random sites. Another learned potential relaxed 48 more starts. DFT relaxed 3 of the proposed structures.", "known_errors": ["Against 9 binding energies of H, O and small molecules on Ru, Rh and Ir, derived from measurements, the mean absolute error was 0.33 eV (29% of the mean size) in rev-vdW-DF2, 0.49 (43%) in r²SCAN+rVV10, 0.33 (29%) in optB88-vdW and 0.29 (25%) in RPBE. In rev-vdW-DF2, all of them were too strong. RPBE's error is mostly that of NH₃ and two alkanes, which it binds too weakly or not at all. In rev-vdW-DF2, 7 differences between them of over 0.2 eV (0.61 on average) were 25% off, and 100% had the right sign. So rev-vdW-DF2 missed our pass mark (0.2 eV and 25%, with differences under 50% off and 85% right in sign). Trends between faces are barely tested. No measured case had a halogen, a precursor or a large ligand, or was on Mo or a compound.", "No measured case had B, Si, P, a bare cluster or a C–C scission, and the error in an energy of formation grows with each atom.", "A random 75 early fragments were searched again, about three times as hard and from another seed. In rev-vdW-DF2 that found a state over 0.1 eV lower (3% of a mean formation energy) in 6 of them, by at most 0.8 eV. The larger ones among them had had about 50 to 65 starts on PET-MAD, where later ones have 112."], "formation_energy_eV": {"reaction": "SiH4(g) → Si* + 2 H2(g)", "rev-vdW-DF2": 0.33, "r²SCAN+rVV10": 0.35, "optB88-vdW": 0.42, "RPBE": 0.68, "range": "0.35 eV, 79% of their mean size (0.09 eV without RPBE)", "signs": "agree"}, "in_rev-vdW-DF2": {"bonded": "Si to 3 Cu", "bonds_to_the_slab_Å": {"Si1–Cu(s)": [2.29, 2.3, 2.3]}, "bader_charge_e": 0.3, "work_function_eV": {"clean": 5.02, "with_it": 5.01}, "d_band_centre_of_the_bonded_atoms_when_clean_eV": -2.44, "largest_move_of_a_slab_atom_Å": 0.09, "wavenumbers_cm-1": "157 160 292", "poses_and_their_eV_above_it_on_the_structures_mesh": [["Si to 3 Cu", 0.0], ["Si to 3 Cu", 0.04]], "structure_Å": "Si1 0.00 0.00 1.70; Cu(s) 1.34 0.77 0.00; Cu(s) -1.33 0.77 0.01; Cu(s) 0.01 -1.55 0.00"}, "run_times": ["a search for a fragment's poses with the learned potential PET-MAD (65 atoms): 72 s on 16 vCPUs (Intel Xeon).", "relaxations with a learned potential, and not DFT (65 atoms): 3 s on one shared H100.", "rev-vdW-DF2 relaxation of a slab, 4 runs (64 to 65 atoms): 25 to 270 s each on 16 vCPUs (AMD EPYC, Intel Xeon).", "rev-vdW-DF2 single point on a slab, with a search for lower electronic states, 3 runs (64 to 65 atoms): 17 to 555 s each on 16 vCPUs (AMD EPYC, Intel Xeon).", "r²SCAN+rVV10 single point on a slab, with a search for lower electronic states, 2 runs (64 to 65 atoms): 209 to 232 s each on 16 vCPUs (Intel Xeon).", "optB88-vdW single point on a slab, with a search for lower electronic states, 2 runs (64 to 65 atoms): 35 to 73 s each on 16 vCPUs (AMD EPYC, Intel Xeon).", "RPBE single point on a slab, with a search for lower electronic states, 2 runs (64 to 65 atoms): 31 to 49 s each on 16 vCPUs (AMD EPYC).", "rev-vdW-DF2 force constants of an adsorbate by finite differences in the DFT code (65 atoms): 97 s on 16 vCPUs (AMD EPYC)."]}